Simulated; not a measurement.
{"formula": "La5Y3Se8", "space_group": "R-3m", "property": "plasma frequency and Fermi velocity", "method": {"name": "r²SCAN+rVV10", "program": "The DFT code and BoltzTraP2 26.3.1", "known_error": "In our tests on 28 metals, its plasma frequencies missed the measured ones by 13% in the median and were mostly too high, most of all in the magnets Fe and FeSn, at 1.7 and 2.6 times the measured."}, "notes": ["The sums over the Fermi surface are at 300 K, without spin–orbit coupling. The plasma frequency is Drude's, unscreened. All electrons are taken to have one mean free path λ, which isn't calculated. Correlations that make electrons heavier are left out."], "caution": "Some of these results are doubtful; see the notes after them.", "values": {"plasma_frequency_eV": 5.02, "rms_fermi_velocity_1e5_m_per_s": 6.7, "resistivity_times_mean_free_path_1e-16_ohm_m2": 14.1, "lowest_plasma_frequency_eV": 4.96, "highest_plasma_frequency_eV": 5.13, "resistivity_times_mean_free_path_along_best_axis_1e-16_ohm_m2": 13.3, "resistivity_times_mean_free_path_along_worst_axis_1e-16_ohm_m2": 14.5}, "structure": {"cell": {"a": 8.382, "c": 20.805}, "sites": [["La", "3a", 0, 0, 0], ["La", "3b", 0, 0, 0.5], ["La", "9d", 0.5, 0, 0.5], ["Y", "9e", 0.5, 0, 0], ["Se", "6c", 0, 0, 0.2565], ["Se", "18h", 0.1621, 0.8379, 0.5879]], "relaxed_in": "r²SCAN+rVV10", "starting_structure": "a calculated one from the Alexandria database"}, "ground_state": {"method": "r²SCAN+rVV10", "program": "dft", "energy_above_hull_meV_per_atom": 8, "magnetic_order": "none"}, "notes_on_the_results": {"notes": ["The plasma frequency is 4.96 eV in the ab plane and 5.13 along c, with a root mean square of 5.02. On their own k-mesh, these sums have 0.57 states per eV and atom at the Fermi level.", "The resistivity times λ is 14.5 × 10⁻¹⁶ Ω m² in the ab plane and 13.3 along c, with a harmonic mean of 14.1.", "A check of the slopes at some points suggests that the interpolation makes the plasma frequency about 5% too low."]}, "run_times": {"this_property": ["r²SCAN+rVV10 single point with band energies, 21 runs (16 atoms, 5×5×5 k-mesh): from 17 s (bands at 65 k-points) to 2.6 min (bands at 1,239 k-points) on 16 vCPUs (AMD EPYC), summing to 29 min.", "BoltzTraP2, band interpolation and Boltzmann transport, 6 runs (16 atoms): from 5 s (9 bands, 32 irreducible k-points) to 77 s (9 bands, 3,009 irreducible k-points) on 4 vCPUs (AMD EPYC), summing to 1.9 min.", "BoltzTraP2, band interpolation and Boltzmann transport (16 atoms, 9 bands, 8,672 irreducible k-points): 6.3 min on 32 vCPUs (AMD EPYC).", "Together these used 11 vCPU-hours."]}}